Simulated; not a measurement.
{"formula": "LiAuIn2Se4", "space_group": "I-42m", "property": "effective masses", "method": {"name": "r²SCAN+rVV10 without spin–orbit coupling or phonons, as the bare bands' conductivity masses, averaged over each edge's carriers at 300 K", "program": "The DFT code and BoltzTraP2 26.3.1"}, "notes": ["A carrier's mass is the harmonic mean over directions.", "The distance to the next band is the least at one k-point, among the states within 0.1 eV of the edge.", "Spin–orbit coupling on its heavy atoms can change the masses markedly.", "Spin–orbit coupling splits a degenerate valence top, and can make the holes' density-of-states mass lighter."], "caution": "Some of these results are doubtful; see the notes after them.", "structure": {"cell": {"a": 5.876, "c": 12.187}, "sites": [["Li", "2a", 0, 0, 0], ["Au", "2b", 0, 0, 0.5], ["In", "4d", 0, 0.5, 0.25], ["Se", "8i", 0.2422, 0.2422, 0.1214]], "relaxed_in": "r²SCAN+rVV10", "starting_structure": "a calculated one from the Alexandria database"}, "values": {"electron_mass_mₑ": 0.13, "electron_density_of_states_mass_mₑ": 0.12, "effective_density_of_conduction_states_at_300_K_per_cm3": 1e+18, "conduction_bottom_at": "Γ", "distance_to_the_next_conduction_band_eV": 1.97, "hole_mass_mₑ": 0.76, "hole_masses_by_direction_mₑ": {"in the ab plane": 0.68, "along c": 0.99}, "hole_density_of_states_mass_mₑ": 2.0, "effective_density_of_valence_states_at_300_K_per_cm3": 7.3e+19, "valence_top_at": "Γ", "distance_to_the_next_valence_band_eV": 0.0}, "ground_state": {"method": "r²SCAN+rVV10", "program": "dft", "energy_above_hull_meV_per_atom": 63, "magnetic_order": "none"}, "notes_on_the_results": {"notes": ["Two bands meet at the valence top, to within 5 meV.", "The gap of these bands, 0.62 eV, is well under HSE06's with spin–orbit coupling, 1.06, so a light band's mass is probably too light.", "The remaining notes are on the crystal's structure and ground state.", "At its size, the gap in r²SCAN+rVV10 is typically 20 to 40% too narrow, by our tests, and can be under half the real one."], "on_the_method": {"known_error": "These bands' gap is far from HSE06's, which our tests don't cover, and a light band's mass can then be off by a factor of two or more."}}, "run_times": {"this_property": ["r²SCAN+rVV10 single point with band energies (8 atoms, 147 k-points, bands at 30 k-points): 21 s on 4 vCPUs (Intel Xeon).", "r²SCAN+rVV10 single point with band energies, 5 runs (8 atoms, 147 k-points): from 8 s (bands at 253 k-points) to 28 s (bands at 320 k-points) on 16 vCPUs, summing to 85 s.", "BoltzTraP2, band interpolation and Boltzmann transport (8 atoms, 4 bands, 666 irreducible k-points): 12 s on 4 vCPUs (Intel Xeon).", "Together these used 25 vCPU-minutes."]}}